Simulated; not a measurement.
{"formula": "Zn4In2Ga5", "space_group": "P-1", "property": "electric field gradients and quadrupole couplings", "method": {"name": "r²SCAN", "program": "dft", "known_error": "In our tests on 74 crystals, 83 quadrupole couplings of various elements lay typically 10% from the measured ones, and within 25% four times in five, though small ones can be far off."}, "notes": ["The gradients are for atoms at rest. Vzz is the tensor's principal value of largest size. A coupling is the size of eQVzz/h, for the isotope's tabulated quadrupole moment Q (Stone, IAEA, INDC(NDS)-0833, 2021). A site's number counts its element's sites in the structure's order.", "Spin–orbit coupling is left out, which can move the gradients at and beside In. In our tests it moved some heavy elements' by next to nothing, and Bi's in Bi₂Se₃ by over half."], "caution": "Some of these results are doubtful; see the notes after them.", "structure": {"cell": {"a": 5.736, "b": 6.058, "c": 7.243, "alpha": 80.38, "beta": 121.76, "gamma": 104.46}, "sites": [["Zn", "2i", 0.3131, 0.3337, 0.5091], ["Zn", "2i", 0.4904, 0.042, 0.8131], ["In", "2i", 0.1501, 0.7905, 0.4211], ["Ga", "1a", 0, 0, 0], ["Ga", "2i", 0.152, 0.6802, 0.8537], ["Ga", "2i", 0.3727, 0.3882, 0.1568]], "relaxed_in": "r²SCAN", "starting_structure": "a calculated one from the Alexandria database"}, "values": {"sites": {"Zn1": {"Vzz_1e21_V_per_m2": 3.34, "asymmetry": 0.87, "isotope": "67Zn", "quadrupole_coupling_size_MHz": 9.85, "highest_NQR_line_MHz": 2.66}, "Zn2": {"Vzz_1e21_V_per_m2": -3.36, "asymmetry": 0.88, "isotope": "67Zn", "quadrupole_coupling_size_MHz": 9.9, "highest_NQR_line_MHz": 2.67}, "In": {"Vzz_1e21_V_per_m2": -5.18, "asymmetry": 0.68, "isotope": "115In", "quadrupole_coupling_size_MHz": 96.7, "highest_NQR_line_MHz": 15.5}, "Ga1": {"Vzz_1e21_V_per_m2": 5.31, "asymmetry": 0.9, "Vzz_axis": "at 78° to its shortest bond (to Zn)", "isotope": "69Ga", "quadrupole_coupling_size_MHz": 22.0, "highest_NQR_line_MHz": 12.4}, "Ga2": {"Vzz_1e21_V_per_m2": 5.12, "asymmetry": 0.78, "Vzz_axis": "at 86° to its shortest bond (to Ga)", "isotope": "69Ga", "quadrupole_coupling_size_MHz": 21.2, "highest_NQR_line_MHz": 11.6}, "Ga3": {"Vzz_1e21_V_per_m2": 4.17, "asymmetry": 0.87, "Vzz_axis": "at 89° to its shortest bond (to Ga)", "isotope": "69Ga", "quadrupole_coupling_size_MHz": 17.2, "highest_NQR_line_MHz": 9.65}}}, "ground_state": {"method": "r²SCAN", "program": "dft", "energy_above_hull_meV_per_atom": 72, "magnetic_order": "none"}, "notes_on_the_results": {"notes": ["By Löwdin's projections, Ga1's p orbital along the axis of Vzz holds 0.71 electrons, and the two across it 0.81 each on average; Ga2's p orbital along the axis of Vzz holds 0.65 electrons, and the two across it 0.84 each on average; Ga3's p orbital along the axis of Vzz holds 0.64 electrons, and the two across it 0.80 each on average. These counts move charge from anions to cations, so they compare only between sites with like neighbours, and to about 0.03 electron. In our tests an imbalance of under 0.2 electron followed the gradient poorly.", "At Zn1, Zn2 and In, a coarser mesh of k-points may change the gradient by up to a quarter, or by 0.04 × 10²¹ V/m² where it is small.", "Where the asymmetry is near 1, Vzz's sign and axis say little.", "The remaining notes are on the crystal's structure and ground state.", "The crystal's relaxation moved far from the starting structure."]}, "run_times": {"this_property": ["r²SCAN single point with electric field gradients, 2 runs (11 atoms): 24 s (480 k-points) and 36 s (990 k-points) on 16 vCPUs (AMD EPYC).", "r²SCAN single point (11 atoms, 490 k-points): 36 s on 16 vCPUs (AMD EPYC).", "Together these used 26 vCPU-minutes."]}}